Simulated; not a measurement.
{"formula": "LiY(BH4)4", "space_group": "P-42m", "property": "one free layer's structure and bands, and the energy to peel it off the crystal", "method": {"name": "r²SCAN+rVV10, with HSE06 for the gap that is marked so", "program": "dft", "known_error": "In our tests its exfoliation energies lay within the wide scatter of measurements for three crystals and 35% under the one measurement for a fourth, the gaps of 11 monolayers were on average a fifth narrower than tunnelling spectra give on a substrate (which itself narrows them), and the ionisation energies of three dichalcogenides were within 0.15 eV of the usual values on a substrate, so that with the narrow gaps their affinities came out 0.4 to 0.6 eV too large, while wide-gap BN's ionisation energy was 1.5 eV too small. Those tests were all without HSE06."}, "notes": ["Here k is in the reciprocal vectors of the layer's cell.", "The layer's values leave out spin–orbit coupling.", "The shortest contact between the crystal's layers is H–H.", "The layer was relaxed with about 14 Å of vacuum between its images, keeping its symmetry, and wasn't tested for distortions or unstable vibrations. Its cell is converged to about 0.3% by its stress, with any steps made between relaxations in fixed cells.", "The space group and the ground state are the bulk crystal's, as are the sizes of the errors in the later notes, though their warnings about the method hold for the layer too.", "The remaining notes are on the crystal's structure and ground state.", "The gap in r²SCAN+rVV10 is typically 20 to 30% too narrow, by our tests."], "caution": "Some of these results are doubtful; see the notes after them.", "values": {"exfoliation_energy_meV_per_Å2": 7.7, "exfoliation_energy_meV_per_atom": 13, "exfoliation_energy_from_a_better_stacking_meV_per_Å2": 8.1, "layer_band_gap_eV": 6.39, "layer_gap_is_direct": false, "layer_least_direct_gap_eV": 6.56, "layer_valence_top_at": "M", "layer_conduction_bottom_at": "a point near k = (0.2, 0.07)", "layer_band_gap_hse06_eV": 7.27, "layer_ionisation_energy_eV": 8.41, "layer_electron_affinity_eV": 2.02, "layer_magnetic_order": "none", "layer_thickness_between_outermost_nuclei_Å": 3.63, "layer_strain_when_freed_percent": 0.0, "layer_spacing_in_the_crystal_Å": 5.54, "shortest_contact_between_layers_Å": 2.51}, "structure": {"free_layer": {"layer_group_in_its_standard_setting": "p-42m", "cell": {"a": 6.127, "b": 6.127, "gamma": 90.0}, "columns": ["element", "x", "y", "height_Å"], "atoms": [["Li", 0.0, 0.0, 0.0], ["Y", 0.5, 0.5, 0.0], ["B", 0.2522, 0.7478, -1.227], ["B", 0.7478, 0.2522, -1.227], ["B", 0.2522, 0.2522, 1.227], ["B", 0.7478, 0.7478, 1.227], ["H", 0.1316, 0.8684, -1.816], ["H", 0.8684, 0.1316, -1.816], ["H", 0.2139, 0.5552, -1.482], ["H", 0.4448, 0.7861, -1.482], ["H", 0.5552, 0.2139, -1.482], ["H", 0.7861, 0.4448, -1.482], ["H", 0.2345, 0.2345, -0.003], ["H", 0.7655, 0.7655, -0.003], ["H", 0.2345, 0.7655, 0.003], ["H", 0.7655, 0.2345, 0.003], ["H", 0.2139, 0.4448, 1.482], ["H", 0.4448, 0.2139, 1.482], ["H", 0.5552, 0.7861, 1.482], ["H", 0.7861, 0.5552, 1.482], ["H", 0.1316, 0.1316, 1.816], ["H", 0.8684, 0.8684, 1.816]], "relaxed_in": "r²SCAN+rVV10"}, "bulk_crystal": {"cell": {"a": 6.127, "c": 5.538}, "sites": [["Li", "1a", 0, 0, 0], ["Y", "1d", 0.5, 0.5, 0], ["B", "4n", 0.2517, 0.2517, 0.2197], ["H", "4n", 0.131, 0.131, 0.3258], ["H", "4n", 0.2344, 0.2344, 0.9974], ["H", "8o", 0.2131, 0.4442, 0.2664]], "relaxed_in": "r²SCAN+rVV10", "starting_structure": "a calculated one from the Materials Project"}}, "ground_state": {"method": "r²SCAN+rVV10", "program": "dft", "energy_above_hull_meV_per_atom": 15, "magnetic_order": "none"}, "notes_on_the_results": {"notes": ["By an estimate from runs of rigid layers, whose atoms were then relaxed, the crystal would gain 0.3 meV/Å² by sliding its layers to another stacking.", "Where the edges lie is less sure than the gap, since other valleys may come close.", "In HSE06, by the DFT code, at the same positions and without spin–orbit coupling, the layer's gap is 7.27 eV, indirect by 0.16 eV. The crystal's gap in HSE06 is 6.95 eV."]}, "run_times": {"this_property": ["r²SCAN+rVV10 single point, 6 runs (22 atoms): from 11 s to 15 s (both of those: 80 k-points) on 4 vCPUs (AMD EPYC), summing to 78 s.", "r²SCAN+rVV10 relaxation in a fixed cell, 3 runs (22 atoms, 4 steps): from 8 s (80 k-points) to 13 s (16 k-points, cell with vacuum) on 16 vCPUs (AMD EPYC), summing to 31 s.", "r²SCAN+rVV10 single point with band energies, 3 runs (22 atoms, 16 k-points, cell with vacuum): from 9 s (bands at 10 k-points) to 15 s (bands at 31 k-points) on 16 vCPUs (AMD EPYC), summing to 35 s.", "HSE06 single point with band energies (22 atoms, 18 k-points, bands at 4 k-points, cell with vacuum): 27 s on 32 vCPUs (AMD EPYC).", "HSE06 single point with band energies (22 atoms, 36 k-points, bands at 6 k-points): 11 s on 16 vCPUs (AMD EPYC).", "Together these used 40 vCPU-minutes."]}}